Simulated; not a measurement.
{"series": "Loss of F from GeFₙ(OH)₄₋ₙ as a radical, in the gas", "what_changes": "the number of F ligands, n", "about": "These values are gathered from the members' own records, and the series may have further members that aren't given here. A pair of members is compared in the methods that have both. The methods disagree on it if two put it in opposite orders, each by more than any stated margin, and it's otherwise too close to tell if one is within that margin. Signs are counted likewise. A percentage is null where the mean size is within the margin. Agreement between methods doesn't show that they're right.", "quantities": [{"quantity": "the reaction's enthalpy at 298 K, in kJ/mol", "methods_and_checks": ["Single points, in Gaussian bases, on PBE0-D3(BJ) structures, with shared vibrational and spin–orbit terms. CCSD(T) is in a triple-zeta basis, with MP2's correction to quadruple zeta. A member may never have been made. The check that follows covers only the members that are marked as within it. On 36 measured main-group bond enthalpies (nearly all to H, halogens or alkyls, and none of them to Ga or In), ωB97M-V is off by a mean of 10 kJ/mol (3.1%), and passes the marks that were set beforehand."], "members": [{"member": "GeF(OH)3", "note": "It's within the check.", "ωB97M-V": 530.0, "PBE0-D3(BJ)": 517.6, "r²SCAN-D4": 521.8, "ωB97M(2)": 536.5, "CCSD(T)": 542.8}, {"member": "GeF2(OH)2", "note": "It's within the check.", "ωB97M-V": 522.4, "PBE0-D3(BJ)": 510.9, "r²SCAN-D4": 515.8, "ωB97M(2)": 529.7, "CCSD(T)": 537.3}, {"member": "GeF3(OH)", "note": "It's within the check.", "ωB97M-V": 514.5, "PBE0-D3(BJ)": 504.1, "r²SCAN-D4": 509.9, "ωB97M(2)": 522.6, "CCSD(T)": 531.4}, {"member": "GeF4", "note": "It's within the check.", "ωB97M-V": 507.8, "PBE0-D3(BJ)": 498.4, "r²SCAN-D4": 505.4, "ωB97M(2)": 516.2, "CCSD(T)": 526.0}], "agreement": {"margin": 4.0, "all methods": {"on_each_member's_sign": {"agree": 4, "disagree": 0}, "on_each_pair's_order": {"agree": 6, "disagree": 0}}, "PBE0-D3(BJ) against ωB97M-V": {"on_each_member's_sign": {"agree": 4, "disagree": 0}, "on_each_pair's_order": {"agree": 6, "disagree": 0}, "mean_difference": -10.9, "mean_absolute_difference_as_percent_of_the_mean_size": 2.1, "mean_absolute_difference_in_changes_between_members_as_percent_of_their_mean_size": 13.6}, "r²SCAN-D4 against ωB97M-V": {"on_each_member's_sign": {"agree": 4, "disagree": 0}, "on_each_pair's_order": {"agree": 6, "disagree": 0}, "mean_difference": -5.45, "mean_absolute_difference_as_percent_of_the_mean_size": 1.1, "mean_absolute_difference_in_changes_between_members_as_percent_of_their_mean_size": 26.0}, "ωB97M(2) against ωB97M-V": {"on_each_member's_sign": {"agree": 4, "disagree": 0}, "on_each_pair's_order": {"agree": 6, "disagree": 0}, "mean_difference": 7.58, "mean_absolute_difference_as_percent_of_the_mean_size": 1.5, "mean_absolute_difference_in_changes_between_members_as_percent_of_their_mean_size": 8.7}, "CCSD(T) against ωB97M-V": {"on_each_member's_sign": {"agree": 4, "disagree": 0}, "on_each_pair's_order": {"agree": 6, "disagree": 0}, "mean_difference": 15.7, "mean_absolute_difference_as_percent_of_the_mean_size": 3.0, "mean_absolute_difference_in_changes_between_members_as_percent_of_their_mean_size": 24.4}}}, {"quantity": "the length of the bond that breaks, in Å", "methods_and_checks": ["Relaxed in PBE0-D3(BJ), in the DFT code. On 33 measured gas-phase bond lengths, PBE0-D3(BJ) is off by a mean of 0.009 Å (0.5%), and passes the marks that were set beforehand."], "members": [{"member": "GeF(OH)3", "PBE0-D3(BJ)": 1.724}, {"member": "GeF2(OH)2", "PBE0-D3(BJ)": 1.711}, {"member": "GeF3(OH)", "PBE0-D3(BJ)": 1.698}, {"member": "GeF4", "PBE0-D3(BJ)": 1.686}]}]}